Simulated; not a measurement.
{"step": "CNH* → NH* + C*", "face": "ε-TaN(10-11)", "about": "Part of a network of reactions for the thermal atomic layer deposition of TaN on itself. The slab was cut from the crystal at rev-vdW-DF2's lattice (a = 5.210, c = 2.913 Å), and is 9.2 Å thick, with its lowest 58% of atoms held and N outermost. In rev-vdW-DF2 it had the lowest surface energy of 12 endings with the film's own formula, of 4 low-index faces that aren't polar, each in its smallest cell. In rev-vdW-DF2's tests of this slab with Cl, CO and an adatom, a finer k-mesh than the energies' moved an energy of adsorption by up to 0.02 eV (0.7%), a wider cell (where the site was the same) by 0.006 eV (0.3%), and more held layers by 0.03 eV (1.1%), where the percentages are of those energies' mean size. Vibrations are taken on a rigid slab, so by the reduced mass the stretch of a bond to one of its N, other than H's, can be a quarter or more too low. The film is taken to be this form of the crystal, though it may grow in another, or be amorphous.", "method": "Plane-wave PAW DFT in our DFT code. rev-vdW-DF2 made the structures and vibrations, from starts that learned potentials proposed, and r²SCAN+rVV10, optB88-vdW and RPBE are single points on those structures. optB88-vdW is close kin to rev-vdW-DF2, so their agreement shows little, and RPBE has no dispersion, so it binds large fragments too weakly. A star marks what is adsorbed. Each fragment is alone in its cell on a clean face, where a film that grows is crowded and rough. Energies are electronic, with no zero-point energy unless they say so. The slab is Ta48N48, with its lowest 56 atoms held, in a cell of 1.12 nm² by 25 Å, with a dipole correction. Its k-mesh is 2×2 shifted for structures and 3×3 shifted for energies, which are extrapolated from a Gaussian smearing of 0.2 eV. Each energy had a search for lower electronic states. rev-vdW-DF2's also tested for a magnet, and the other methods have spin only where it found one. Wavenumbers are with the slab held still, so by the reduced mass the stretch of a bond to one of its atoms is too low, by up to about half where that atom is much the lighter. Reactants and products are each at their lowest found, and apart, from runs that aren't among those timed here. Atoms count as bonded within 1.22 times the sum of their covalent radii plus 0.1 Å, and hollows of different stacking aren't told apart.", "search": "The learned potential PET-MAD began 18 scans and 40 guesses with the bonds half made, and refined the lowest, which it also tried at 24 other places. Another learned potential climbed from 32 copies of the lowest tops. DFT tried 3 of the lowest paths, and a lower one may exist. Moves between sites and conformers are taken to be faster than the step. One calculator jumped between all these structures, which is the likely cause of any warning on its trajectory's energy.", "known_errors": ["Against 15 barriers of small molecules on Ru, Rh, Ir and NiAl, derived from measurements (three are those of functionals that match molecular beams, one of them RPBE), the mean absolute error was 0.41 eV (46% of the mean size) in rev-vdW-DF2, 0.50 (55%) in r²SCAN+rVV10, 0.35 (39%) in optB88-vdW and 0.16 (18%) in RPBE. On average rev-vdW-DF2 put the 7 from the gas 0.56 eV (77%) too low, the 5 splittings on the surface 0.29 eV (31%) too low and the 3 recombinations 0.28 eV (22%) too high. In rev-vdW-DF2, 29 differences between them of over 0.2 eV (0.87 on average) were 58% off, and 86% had the right sign. So rev-vdW-DF2 missed our pass mark (0.2 eV and 25%, with differences under 50% off and 85% right in sign). RPBE met it. Trends between faces are barely tested. No measured case had a halogen, a precursor or a large ligand, or was on Mo or a silicide.", "A random 162 steps were searched again on PET-MAD alone, about three times as hard and from another seed. In rev-vdW-DF2 its top was over 0.1 eV lower (about 14% of a typical barrier) in 24, and that much higher in 11. Only 10 of the lower ones were converged saddles that lead to the products, and those were at most 0.5 eV lower.", "As a test of the program alone, VASP made r²SCAN+rVV10 single points on the same structures for 1099 steps of smaller fragments without spin. Its barriers differed from our DFT code's by a mean 0.004 eV (0.6% of their mean size), and by at most 0.03."], "outcome": "The top is a saddle that was converged on DFT's forces, with a negative curvature along its mode. DFT relaxations from its two sides gave the structures before and after it. Those could stop at 0.05 eV/Å, so either may be a shelf and no true minimum.", "top_above_the_reactants_eV": {"rev-vdW-DF2": 1.44, "r²SCAN+rVV10": 1.44, "optB88-vdW": 1.38, "RPBE": 1.42, "range": "0.06 eV, 4% of their mean size (0.06 eV without RPBE)"}, "reaction_energy_eV": {"rev-vdW-DF2": -0.45, "r²SCAN+rVV10": -0.5, "optB88-vdW": -0.59, "RPBE": -0.64, "range": "0.19 eV, 35% of their mean size (0.14 eV without RPBE)", "signs": "agree"}, "rates": {"about": "By transition-state theory, at kT/h over the highest in free energy of the top and the two sides, with no tunnelling, diffusion or count of equivalent paths. Where two fragments meet, a constant is per site, and is to be multiplied by both coverages. The adsorbate's atoms vibrate harmonically on a rigid slab, with imaginary modes and those under 50 cm⁻¹ raised to that, which understates the entropy of what is loosely bound.", "°C": [200, 300, 400], "forward": {"rev-vdW-DF2_zero_point_change_to_the_top_eV": -0.07, "rev-vdW-DF2_prefactor_over_the_top_at_300_°C_per_s": "1.1e+13", "log10_rate_constant_per_s": {"rev-vdW-DF2": [-1.7, 0.9, 2.8], "r²SCAN+rVV10": [-1.7, 0.9, 2.8], "optB88-vdW": [-1.0, 1.5, 3.3], "RPBE": [-1.4, 1.1, 3.0], "range": [0.7, 0.6, 0.5], "range_without_RPBE": [0.7, 0.6, 0.5]}}, "backward": {"rev-vdW-DF2_zero_point_change_to_the_top_eV": -0.01, "rev-vdW-DF2_prefactor_over_the_top_at_300_°C_per_s": "4.8e+12", "log10_rate_constant_per_s": {"rev-vdW-DF2": [-7.4, -3.9, -1.4], "r²SCAN+rVV10": [-7.9, -4.3, -1.7], "optB88-vdW": [-8.2, -4.5, -1.9], "RPBE": [-9.1, -5.3, -2.6], "range": [1.7, 1.4, 1.2], "range_without_RPBE": [0.8, 0.6, 0.5]}}}, "in_rev-vdW-DF2": {"apart": {"CNH*": "C to 3 Ta; N to 2 Ta", "C*": "C to 3 Ta", "NH*": "N to 3 Ta"}, "along_the_path": {"before": {"eV_against_the_top_on_the_structures_mesh": -1.45, "parting_C1–N2_Å": 1.43, "bonded": "C to 3 Ta; N to 2 Ta"}, "top": {"eV_against_the_top_on_the_structures_mesh": 0.0, "parting_C1–N2_Å": 2.35, "bonded": "C to 3 Ta; N to 2 Ta"}, "after": {"eV_against_the_top_on_the_structures_mesh": -0.72, "parting_C1–N2_Å": 3.19, "bonded": "C to 1 N and 2 Ta; N to 2 Ta"}}, "at_the_top": {"bonds_to_the_slab_Å": {"C1–Ta(s)": [2.08, 2.08, 2.74], "N2–Ta(s)": [2.02, 2.11]}, "own_bonds_Å": {"N2–H3": 1.03}, "bader_charge_e": -1.73, "bader_charges_e": {"C1": -0.82, "N2": -1.29, "H3": 0.38}, "work_function_eV": {"clean": 4.28, "with_it": 4.46}, "d_band_centre_of_the_bonded_atoms_when_clean_eV": 0.9, "largest_move_of_a_slab_atom_Å": 0.13, "wavenumbers_cm-1": "310i 227 444 455 589 628 682 747 3395", "structure_Å": "C1 0.00 0.00 0.41; N2 1.36 1.91 0.57; H3 1.90 1.84 1.44; Ta(s) 2.07 0.90 -1.14; Ta(s) -1.39 0.94 -0.83; Ta(s) 0.88 -1.65 -0.49; Ta(s) 0.84 3.54 -0.49"}}, "run_times": ["a search for a fragment's poses with the learned potential PET-MAD (99 atoms): 421 s on 16 vCPUs (Intel Xeon).", "a search for a step's saddles with the learned potential PET-MAD (99 atoms): 496 s on 16 vCPUs (AMD EPYC).", "rev-vdW-DF2 search for a saddle and its ends in our DFT code, with the learned potential PET-MAD choosing the steps, 2 runs (99 atoms): 503 to 875 s each on 16 vCPUs (AMD EPYC).", "rev-vdW-DF2 relaxation of a slab in our DFT code (96 atoms): 72 s on 16 vCPUs (AMD EPYC).", "rev-vdW-DF2 single point on a slab in our DFT code, with a search for lower electronic states, 3 runs (96 to 99 atoms): 51 to 1,028 s each on 16 vCPUs (AMD EPYC, Intel Xeon).", "r²SCAN+rVV10 single point on a slab in our DFT code, with a search for lower electronic states, 2 runs (96 to 99 atoms): 514 to 766 s each on 16 vCPUs (Intel Xeon).", "optB88-vdW single point on a slab in our DFT code, with a search for lower electronic states, 2 runs (96 to 99 atoms): 78 to 379 s each on 16 vCPUs (AMD EPYC, Intel Xeon).", "RPBE single point on a slab in our DFT code, with a search for lower electronic states, 2 runs (96 to 99 atoms): 140 to 153 s each on 16 vCPUs (Intel Xeon).", "searches for saddles and their ends with a learned potential, and not DFT (99 atoms): 23 s on one shared H100.", "rev-vdW-DF2 force constants of an adsorbate by finite differences in our DFT code (99 atoms): 886 s on 16 vCPUs (Intel Xeon)."]}